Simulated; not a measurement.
{"formula": "Li3Pd3Zn2", "space_group": "R3m", "property": "orbital make-up of the electronic states", "method": {"name": "r²SCAN, with Löwdin's projections of the states", "program": "our DFT code", "known_error": "In our tests on 61 crystals, our DFT code and VASP agreed within 0.05 eV on a centre and 1 point on a share nine times in ten, but another choice of orbitals often changes a share by 10 to 60% of itself, and typically moves a centre by 0.1 eV, or by 0.3 for an early metal's d and 0.7 for a metal's p."}, "notes": ["Our DFT code projects the states on free atoms' orbitals, made orthogonal by Löwdin's method, and our own script averages over energy, so counts and shares are approximate.", "A shell's centre is the mean energy of the middle 80% of its filled states, over all its element's atoms, and its marks are the means around their 10% and 90% points. Its count includes its share of the bonds, so a formally empty shell has one too.", "In our tests against measurement (in arXiv:1505.05245 and arXiv:2007.11150), r²SCAN put the d states of Zn and Cd 1.6 to 3.2 eV too high.", "Energies are from the Fermi level, and states are counted down to −12 eV, or −17 for Zn 3d. A shell may have gaps between its marks, so its centre is a mean and needn't be a level. Weight in a distant band can pull a mark far out, and the centre too.", "Densities of states are of both spins, and are converged to about 5%, except beside narrow peaks and in dips. Those at the Fermi level are averaged over about 0.1 eV, so beside a steep edge they take in its tail."], "caution": "Some of these results are doubtful; see the notes after them.", "structure": {"cell": {"a": 4.252, "c": 20.814}, "sites": [["Li", "3a", 0, 0, 0], ["Li", "3a", 0, 0, 0.1264], ["Li", "3a", 0, 0, 0.503], ["Pd", "3a", 0, 0, 0.377], ["Pd", "3a", 0, 0, 0.6268], ["Pd", "3a", 0, 0, 0.876], ["Zn", "3a", 0, 0, 0.252], ["Zn", "3a", 0, 0, 0.7507]], "relaxed_in": "r²SCAN", "starting_structure": "a guess, made by putting other elements into another crystal's structure, and relaxing or resizing it with learned potentials"}, "values": {"filled_shells": {"Pd 4d": {"electrons_per_atom": 9.6, "centre_eV": -2.95, "lower_mark_eV": -4.4, "upper_mark_eV": -1.8}, "Zn 3d": {"electrons_per_atom": 10.0, "centre_eV": -7.21, "lower_mark_eV": -7.3, "upper_mark_eV": -6.9}}, "states_at_the_fermi_level_per_eV_per_atom": 0.33, "mean_states_per_eV_per_atom_in_ranges_from_the_fermi_level": {"−1.5 to 0 eV": 0.23, "−0.3 to 0 eV": 0.27, "0 to 0.3 eV": 0.29, "0 to 1.5 eV": 0.28}, "shares_at_the_fermi_level_percent": {"Pd 4d": 21, "Zn 3d": 1, "the rest": 78}, "states_at_the_fermi_level_per_eV_per_atom_of_its_element": {"Pd 4d": 0.19, "Zn 3d": 0.008}}, "ground_state": {"method": "r²SCAN", "program": "our DFT code", "energy_above_hull_meV_per_atom": 7, "magnetic_order": "none"}, "notes_on_the_results": {"notes": ["Within 1.5 eV of the Fermi level the density of states, per eV and atom and averaged over about 0.1 eV, is highest (0.39) at the lower end of that range. Within 1.5 eV of the Fermi level it is lowest (0.20) at −1.35 eV.", "The rest of the states lies in shells that aren't named, such as most elements' outer s, or in no orbital, as between the atoms. At the Fermi level it is so large that the named shells are a poor description. Most metals' empty p shells aren't projected on, so their neighbours' counts and shares take in part of that weight."]}, "run_times": {"this_property": ["Our DFT code, r²SCAN single point with density of states (8 atoms, 10×10×10 k-mesh, 18×18×18 k-mesh for the density of states): 45 s on 16 vCPUs (Intel Xeon)."]}}